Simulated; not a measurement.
{"formula": "NaLiPdO2", "space_group": "Imm2", "property": "band gap", "method": {"name": "HSE06, without phonons or spin–orbit coupling, but for the values that name the coupling", "program": "dft", "known_error": "We have no test on such crystals, and in our tests on nine compounds of Pd, Pt or Ir without moments, none an oxide, fluoride or chloride, HSE06 missed the measured gap by 0.3 eV on average, either way."}, "notes": ["If this gap lies between the filled and the empty d levels of Pd, excitations within that shell can absorb light far below it.", "HSE06's band edges were sought on its k-mesh, at points where the ground state's bands lie at or near their edges, and where its own levels pointed to a narrower gap. So a place that symmetry doesn't fix is usually taken from those bands, and is only rough.", "Coordinates of k are in the reciprocal axes of the conventional cell."], "structure": {"cell": {"a": 3.021, "b": 4.361, "c": 9.254}, "sites": [["Na", "2a", 0, 0, 0], ["Li", "2a", 0, 0, 0.3777], ["Pd", "2a", 0, 0, 0.6719], ["O", "2b", 0, 0.5, 0.0203], ["O", "2b", 0, 0.5, 0.3169]], "relaxed_in": "r²SCAN", "starting_structure": "a calculated one from the Open Quantum Materials Database"}, "values": {"band_gap_eV": 3.15, "gap_type": "indirect", "valence_top_at": "zone-boundary point k = (0, 0, 1)", "conduction_bottom_at": "near k = (0.28, 0, 1)", "least_direct_gap_eV": 3.82, "least_direct_gap_at": "near k = (0.19, 0, 1)", "band_gap_with_spin_orbit_eV": 3.14}, "ground_state": {"method": "r²SCAN", "program": "dft", "energy_above_hull_meV_per_atom": 57, "band_gap_eV": 1.59, "magnetic_order": "none"}, "notes_on_the_results": {"notes": ["The gap with spin–orbit coupling is HSE06's, less the 0.01 eV that the coupling takes from the gap in r²SCAN on this structure."]}, "run_times": {"this_property": ["HSE06 single point with band energies (5 atoms, 144 k-points, bands at 7 k-points): 10 s on 16 vCPUs (Intel Xeon).", "r²SCAN+SOC single point with band energies (5 atoms, 144 k-points, with a search for the band edges over many further k-points): 36 s on 4 vCPUs (Intel Xeon).", "Together these used 5.1 vCPU-minutes.", "Of these, the runs added for a study of the band edges with spin–orbit coupling (methods run: r²SCAN+SOC) used 2.4 vCPU-minutes.", "A calculation may also rest on runs that weren't added for it."]}}